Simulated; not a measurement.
{"material": "Ga(010) on HfC(110) (rock salt structure)", "family": "metal films on conducting carbides and nitrides", "design": {"metal": "Ga(010)", "substrate": "HfC(110)"}, "interface": "Ga(010) on HfC(110) (rock salt structure)", "metal_structure": "α-gallium", "model": "A clean film on a clean face, at 0 K. It is strained to a common cell with at least six of its atoms to a layer, and never to a smaller one or a multiple of that, even where the two lattices match, so it usually meets the face at many different sites. The work of adhesion is the work to part them, or twice the metal's surface energy if that is less. The contact angle follows from it by the Young–Dupré equation.", "method": "r²SCAN+rVV10 with PAW, in the DFT code. The learned potential PET-MAD searched for the face's reconstruction and the film's placing, and DFT relaxed the lowest that it found, with the ceramic's lower half held and the film's outer layers rigid. There is no dipole correction. The film was laid on two reconstructions. The first is from a search of the face's smallest cell, and the second is the lowest that fits this cell from further searches, of larger cells too. The work is counted from the more stable interface, which is the first, to the lower of the two bare slabs and of the two free films. The structures, the distances and the work before the sides relax are that interface's. The ceramic's surface energy is that of the lowest reconstruction that PET-MAD found in short searches of the face's smallest cell and of larger ones, by r²SCAN+rVV10, with its own PAW datasets and a smooth cutoff centred on 390 eV. It was relaxed on the slab's top, and the underside's share was taken off, so that the value is for a slab with it on both faces. A longer search might lower it. Each material's crystal, the ceramic's surface energy and the metal's were calculated once beforehand, and aren't among this design's timed runs. The crystals are from the DFT code, and a surface energy whose method isn't given above is from the DFT code.", "check_against_measurements": {"summary": "The work of adhesion was compared with published wetting, mostly read at second hand (Samsonov 1980, Xiao 1996, Nicholas 1998, Frage 2002, and others). Nearly all is of liquid drops, whose works were divided by 0.78, the median ratio of the liquids' measured tensions to the calculated surface energies. Only six pairs on these crystals were scored, too few for a verdict. Changes between Ag, Cu, Co and Ni on TiN were 0.89 J/m² off, against 1.68 for predicting none. The one change of substrate was 2.7 J/m² off, against a single doubtful angle for Co on ZrN, so the least change is supported only for a change of metal. On TiN and TiC, Ag, Cu, Co and Sn came out 0.5 to 1.2 J/m² too high. Pairs that reacted in the laboratory or were disputed were left out, though some are allowed here, such as Co on TiC. The angle was not scored, and the height is unchecked. Those six are all on the rock salt structure. Two that were found later, Cu on Mo₂C and Ag on Ti₂SnC, were missed by 0.1 and 0.2 J/m². The second was calculated to wet fully, so its value is just twice silver's surface energy. The other structures are unchecked, as are films of Sb, Bi and compounds.", "properties": {"work of adhesion": {"bar": "missed, with an error in a change of 1.30 J/m² where at most 0.45 was allowed, on 4 independent changes where 8 were needed", "least_change_taken_as_resolved": "1.5 J/m²"}}}, "caution": "Some of these results are doubtful; see the notes after them.", "work_of_adhesion_J_per_m2": null, "work_to_part_J_per_m2": 3.32, "work_to_part_before_sides_relax_J_per_m2": 4.07, "work_to_part_by_PET_MAD_J_per_m2": null, "given_back_as_sides_relax_J_per_m2": null, "contact_angle_degrees": null, "metal_surface_energy_J_per_m2": 1.32, "ceramic_surface_energy_mean_of_both_faces_J_per_m2": 3.9, "first_layer_above_highest_ceramic_atom_angstrom": 1.64, "first_layer_to_nearest_ceramic_atom": {"Ga–C": {"least_angstrom": 2.0, "mean_angstrom": 2.37, "film_atoms": 6, "film_atoms_near_the_least": 4, "near_means_within_angstrom": 0.35}, "Ga–Hf": {"least_angstrom": 2.86, "mean_angstrom": 2.93, "film_atoms": 6, "film_atoms_near_the_least": 6, "near_means_within_angstrom": 0.35}}, "in_the_top_angstrom_of_a_cell_of_the_bare_face": "1 C and 1 Hf, for the reconstruction under the film", "area_angstrom2": 60.6, "film_principal_strains": [0.0311, -0.0214], "angle_as_laid_between_film_shortest_in_plane_bond_and_face_shortest_repeat_degrees": 35.0, "k_mesh": [6, 2, 1], "crystals": ["Ga is indexed in Cmce, with a = 4.461 Å, b = 7.564 Å, c = 4.491 Å, as DFT relaxed it."], "structure_relaxed_by_PET_MAD": {"cell_angstrom": [[0.0, 4.63, 0.0], [-13.096, 0.0, 0.0], [0.0, 0.0, 28.798]], "elements": ["C", "C", "C", "C", "Hf", "Hf", "Hf", "Hf", "C", "C", "C", "C", "Hf", "Hf", "Hf", "Hf", "C", "C", "C", "C", "Hf", "Hf", "Hf", "Hf", "C", "C", "C", "C", "Hf", "Hf", "Hf", "Hf", "C", "C", "C", "C", "Hf", "Hf", "Hf", "Hf", "Ga", "Ga", "Ga", "Ga", "Ga", "Ga", "Ga", "Ga", "Ga", "Ga", "Ga", "Ga", "Ga", "Ga", "Ga", "Ga", "Ga", "Ga", "Ga", "Ga", "Ga", "Ga", "Ga", "Ga", "Ga", "Ga", "Ga", "Ga", "Ga", "Ga", "Ga", "Ga", "Ga", "Ga", "Ga", "Ga"], "positions_angstrom": [[-9.822, 2.315, 5.5], [-6.548, 2.315, 5.5], [-3.274, 2.315, 5.5], [-13.096, 2.315, 5.5], [-9.822, 0.001, 5.58], [-6.548, 0.001, 5.58], [-3.274, 0.001, 5.58], [-0.0, 0.001, 5.58], [-8.186, 0.001, 7.022], [-4.912, 0.001, 7.022], [-1.638, 0.001, 7.022], [-11.46, 0.001, 7.022], [-8.185, 2.316, 7.056], [-4.911, 2.316, 7.056], [-1.637, 2.316, 7.056], [-11.459, 2.316, 7.056], [-9.822, 2.315, 8.716], [-6.548, 2.315, 8.716], [-3.274, 2.315, 8.716], [0.0, 2.315, 8.716], [-9.822, 0.0, 8.716], [-6.548, 0.0, 8.716], [-3.274, 0.0, 8.716], [0.0, 0.0, 8.716], [-8.194, -0.004, 10.347], [-4.925, -0.002, 10.418], [-1.636, 0.008, 10.448], [-11.446, 0.003, 10.375], [-8.197, 2.307, 10.293], [-4.945, 2.31, 10.418], [-1.616, 2.324, 10.449], [-11.444, 2.315, 10.298], [-9.797, 2.315, 11.928], [-6.594, 2.304, 11.918], [-3.299, 2.345, 12.006], [0.057, 2.337, 11.968], [-9.799, -0.0, 11.881], [-6.605, -0.03, 11.885], [-3.293, 0.001, 11.958], [0.038, 0.011, 11.933], [-5.574, 5.188, 14.386], [-10.888, 4.836, 14.456], [-14.667, 5.004, 14.28], [-8.145, 6.883, 13.234], [-11.432, 7.032, 13.199], [-16.577, 6.88, 13.984], [-5.781, 2.789, 15.649], [-10.083, 2.595, 15.614], [-14.52, 2.538, 15.675], [-8.167, 4.426, 14.845], [-12.774, 4.326, 15.868], [-16.658, 4.257, 15.795], [-8.212, 5.257, 18.091], [-12.577, 5.257, 18.091], [-16.943, 5.257, 18.091], [-6.029, 6.785, 18.091], [-10.395, 6.785, 18.091], [-14.76, 6.785, 18.091], [-8.212, 2.942, 19.516], [-12.577, 2.942, 19.516], [-16.943, 2.942, 19.516], [-6.029, 4.47, 19.516], [-10.395, 4.47, 19.516], [-14.76, 4.47, 19.516], [-6.029, 5.257, 21.873], [-10.395, 5.257, 21.873], [-14.76, 5.257, 21.873], [-8.212, 6.785, 21.873], [-12.577, 6.785, 21.873], [-16.943, 6.785, 21.873], [-6.029, 2.942, 23.298], [-10.395, 2.942, 23.298], [-14.76, 2.942, 23.298], [-8.212, 4.47, 23.298], [-12.577, 4.47, 23.298], [-16.943, 4.47, 23.298]]}, "structure_relaxed_by_DFT": {"cell_angstrom": [[0.0, 4.63, 0.0], [-13.096, 0.0, 0.0], [0.0, 0.0, 28.798]], "elements": ["C", "C", "C", "C", "Hf", "Hf", "Hf", "Hf", "C", "C", "C", "C", "Hf", "Hf", "Hf", "Hf", "C", "C", "C", "C", "Hf", "Hf", "Hf", "Hf", "C", "C", "C", "C", "Hf", "Hf", "Hf", "Hf", "C", "C", "C", "C", "Hf", "Hf", "Hf", "Hf", "Ga", "Ga", "Ga", "Ga", "Ga", "Ga", "Ga", "Ga", "Ga", "Ga", "Ga", "Ga", "Ga", "Ga", "Ga", "Ga", "Ga", "Ga", "Ga", "Ga", "Ga", "Ga", "Ga", "Ga", "Ga", "Ga", "Ga", "Ga", "Ga", "Ga", "Ga", "Ga", "Ga", "Ga", "Ga", "Ga"], "positions_angstrom": [[-9.822, 2.315, 5.5], [-6.548, 2.315, 5.5], [-3.274, 2.315, 5.5], [-13.096, 2.315, 5.5], [-9.822, 0.001, 5.58], [-6.548, 0.001, 5.58], [-3.274, 0.001, 5.58], [-0.0, 0.001, 5.58], [-8.186, 0.001, 7.022], [-4.912, 0.001, 7.022], [-1.638, 0.001, 7.022], [-11.46, 0.001, 7.022], [-8.185, 2.316, 7.056], [-4.911, 2.316, 7.056], [-1.637, 2.316, 7.056], [-11.459, 2.316, 7.056], [-9.822, 2.315, 8.716], [-6.548, 2.315, 8.716], [-3.274, 2.315, 8.716], [0.0, 2.315, 8.716], [-9.822, 0.0, 8.716], [-6.548, 0.0, 8.716], [-3.274, 0.0, 8.716], [0.0, 0.0, 8.716], [-8.177, -0.009, 10.386], [-4.903, -0.014, 10.449], [-1.63, 0.008, 10.392], [-11.466, 0.015, 10.382], [-8.185, 2.302, 10.298], [-4.918, 2.299, 10.375], [-1.629, 2.328, 10.3], [-11.458, 2.326, 10.275], [-9.843, 2.334, 11.906], [-6.57, 2.233, 12.052], [-3.229, 2.299, 11.994], [0.031, 2.364, 11.943], [-9.832, 0.026, 11.878], [-6.57, -0.047, 11.929], [-3.227, 0.013, 11.913], [0.024, 0.015, 11.923], [-6.373, 6.249, 14.356], [-11.428, 4.71, 14.451], [-14.616, 6.808, 13.229], [-8.358, 7.149, 13.227], [-11.454, 7.019, 13.162], [-17.333, 7.309, 13.722], [-6.594, 3.888, 15.497], [-10.242, 2.453, 15.43], [-15.221, 3.391, 15.329], [-8.835, 4.882, 14.856], [-13.728, 5.347, 15.241], [-17.284, 5.051, 15.16], [-8.88, 5.845, 17.703], [-13.246, 5.845, 17.703], [-17.611, 5.845, 17.703], [-6.698, 7.373, 17.703], [-11.063, 7.373, 17.703], [-15.429, 7.373, 17.703], [-8.88, 3.53, 19.128], [-13.246, 3.53, 19.128], [-17.611, 3.53, 19.128], [-6.698, 5.058, 19.128], [-11.063, 5.058, 19.128], [-15.429, 5.058, 19.128], [-6.698, 5.845, 21.485], [-11.063, 5.845, 21.485], [-15.429, 5.845, 21.485], [-8.88, 7.373, 21.485], [-13.246, 7.373, 21.485], [-17.611, 7.373, 21.485], [-6.698, 3.53, 22.91], [-11.063, 3.53, 22.91], [-15.429, 3.53, 22.91], [-8.88, 5.058, 22.91], [-13.246, 5.058, 22.91], [-17.611, 5.058, 22.91]]}, "notes_on_the_results": {"warnings": ["The first layer's atoms have moved sideways against one another by 0.9 Å in rms, so that layer has turned or rearranged under the rest of the film, and the results are for that structure.", "The film lies on a reconstruction that, when bare, is 0.27 J/m² above the other. The work to part assumes that the face has time to rebuild as it's bared, and would be 3.59 J/m² if it hadn't. A film that is laid cold may stay on the lower reconstruction, where it takes 2.41 J/m² to part.", "The face's reconstructions come from short searches, so the film or the bare face may prefer yet another.", "Ga(010) is a costly face of α-Ga (1.32 J/m², against 0.75 for (100) by the same method), so it overstates how strongly gallium can hold."], "why_null": "work_to_part_by_PET_MAD_J_per_m2 and given_back_as_sides_relax_J_per_m2 weren't calculated for the slabs that give the work to part. Values of work_of_adhesion_J_per_m2 and contact_angle_degrees that aren't known to be sound are left out."}, "run_times": ["search of a film's placings with PET-MAD (76 atoms): 55 s on 16 vCPUs (AMD EPYC).", "r²SCAN+rVV10 relaxation of a slab, 7 runs (36 to 76 atoms): 31 to 1,995 s each on 16 vCPUs (AMD EPYC, Intel Xeon).", "r²SCAN+rVV10 single point of a bare slab, 2 runs (40 atoms): 17 to 18 s each on 16 vCPUs (AMD EPYC).", "r²SCAN+rVV10 single point of a bare film in the DFT code, 2 runs (36 atoms): 12 to 13 s each on 16 vCPUs (AMD EPYC).", "r²SCAN+rVV10 single point of a joined cell, 2 runs (76 atoms): 40 to 96 s each on 16 vCPUs (AMD EPYC, Intel Xeon).", "search of a film's placings with PET-MAD (76 atoms): 87 s on 16 vCPUs (AMD EPYC).", "r²SCAN+rVV10 relaxation of a joined cell (76 atoms): 192 s on 16 vCPUs (Intel Xeon).", "r²SCAN+rVV10 relaxation of a bare slab, 2 runs (40 atoms): 39 to 196 s each on 16 vCPUs (AMD EPYC, Intel Xeon).", "r²SCAN+rVV10 relaxation of a bare film in the DFT code, 2 runs (36 atoms): 49 to 415 s each on 16 vCPUs (Intel Xeon)."]}